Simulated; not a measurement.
{"formula": "SrBi2HfO6", "space_group": "R3", "property": "relaxed structure and formation energy", "method": {"name": "r²SCAN", "program": "dft", "known_error": "On oxides and halides in our tests, it missed measured formation enthalpies by 0.07 eV per atom and volumes by 1% on average. Its competing phases and elements may have used any of our builds. Put on one zero, their energies agreed within 0.13 meV per atom in nine of ten, but about one magnetic run in fifty ended in another state."}, "notes": ["The values with spin–orbit coupling rest on a further run, with no atom moved. All the others leave it out. In our tests on four compounds of Pb, formation energies lay 0.12 eV per atom below measured enthalpies on average without the coupling, and 0.03 below with it.", "The hull is built from a list of measured and predicted phases of these elements, in the same method. Most of those were relaxed by a learned potential and then loosely by DFT, which in a few left the potential's cell as it was.", "In our tests the cohesive energies of 22 transition metals missed by 0.4 eV per atom on average, and a compound carries its elements' errors in proportion.", "Without spin–orbit coupling, which lowers free atoms of Tl, Pb, Bi and Po, the cohesive energy is too high.", "A label such as Bi1 counts that element's sites, in the structure's order.", "Our list of phases has no other structure of this formula, so none was compared.", "With spin–orbit coupling a gap in r²SCAN is usually too narrow, so it needn't be nearer the real one than the gap without."], "caution": "Some of these results are doubtful; see the notes after them.", "structure": {"cell": {"a": 6.015, "c": 15.066}, "sites": [["Bi", "3a", 0, 0, 0], ["Bi", "3a", 0, 0, 0.4995], ["Sr", "3a", 0, 0, 0.7211], ["Hf", "3a", 0, 0, 0.2084], ["O", "9b", 0.0742, 0.4116, 0.7722], ["O", "9b", 0.0733, 0.7348, 0.2654]], "relaxed_in": "r²SCAN", "before_relaxation": {"source": "a guess, made by putting other elements into a known structure and scaling its cell", "space_group": "R3", "cell": {"a": 6.063, "c": 15.236}, "sites": [["Bi", "3a", 0, 0, 0], ["Bi", "3a", 0, 0, 0.4928], ["Sr", "3a", 0, 0, 0.7171], ["Hf", "3a", 0, 0, 0.2183], ["O", "9b", 0.0968, 0.3621, 0.7832], ["O", "9b", 0.1012, 0.7647, 0.2807]]}}, "values": {"formation_energy_eV_per_atom": -2.365, "energy_above_hull_meV_per_atom": 103, "cohesive_energy_eV_per_atom": 5.34, "band_gap_eV": 3.49, "gap_is_direct": false, "least_direct_gap_eV": 3.57, "density_g_per_cm3": 8.23, "volume_Å3_per_atom": 15.73, "magnetic_order": "none", "formation_energy_with_spin_orbit_eV_per_atom": -2.271, "band_gap_with_spin_orbit_eV": 2.83, "least_direct_gap_with_spin_orbit_eV": 2.86, "dimensions_of_bonding": 3, "is_polar": true, "nearest_neighbours_Å": {"Hf–O": 2.04, "Bi–O": 2.22, "Sr–O": 2.41}, "neighbours": {"Bi1": "6 O (3 at 2.22 and 3 at 2.64 Å)", "Bi2": "6 O (3 at 2.34 and 3 at 2.43 Å)", "Sr": "6 O (3 at 2.41 and 3 at 2.58 Å) [SrO₆ octahedron, angles 75 to 110°]", "Hf": "6 O (3 at 2.04 and 3 at 2.19 Å) [HfO₆ octahedron, angles 75 to 104°]", "O1": "1 Hf at 2.19 Å, 2 Bi at 2.22 and 2.43 Å and 1 Sr at 2.41 Å", "O2": "1 Hf at 2.04 Å, 2 Bi at 2.34 and 2.64 Å and 1 Sr at 2.58 Å"}, "shortest_distances_of_other_pairs_Å": {"Bi–Hf": 3.14, "Bi–Sr": 3.34}, "lowest_mixture_of_other_formulas": [{"formula": "Bi2O3", "space_group": "P2_1/c", "share_of_atoms": 0.5, "formation_energy_eV_per_atom": -1.284, "structure_is_from": "the Materials Project"}, {"formula": "SrHfO3", "space_group": "Pnma", "share_of_atoms": 0.5, "formation_energy_eV_per_atom": -3.652, "structure_is_from": "the Materials Project"}], "energy_above_that_mixture_meV_per_atom": 103}, "notes_on_the_results": {"notes": ["DFT reaches this structure both by itself and after a learned potential has taken the relaxation's first steps. No distortion of lower symmetry was looked for, except any that an order of spins or orbitals brings, so the crystal may be unstable against one.", "In a separate calculation of its elastic constants at 0 K, a strain lowered the structure's energy, so it came out mechanically unstable. These values are for it undistorted.", "The crystal's relaxation moved far from the starting structure.", "Through its 6 O, Bi1 shares a face with 1 Hf, edges with 3 Sr, and corners with 6 Bi (Bi–O–Bi 119 to 134°) and 3 Hf. Through its 6 O, Bi2 shares a face with 1 Sr, edges with 3 Hf, and corners with 6 Bi (Bi–O–Bi 119 to 134°) and 3 Sr. Through its 6 O, Sr shares a face with 1 Bi, edges with 3 Bi, and corners with 3 Bi and 6 Hf. Through its 6 O, Hf shares a face with 1 Bi, edges with 3 Bi, and corners with 3 Bi and 6 Sr.", "The formation energy is relative to fcc Sr (ferromagnetic in r²SCAN, unlike the real metal; the moments lower that metal by about 8 meV per Sr atom), rhombohedral Bi, hcp Hf and O₂ molecules.", "No moments survive from a start with parallel spins.", "The band gap is indirect, from a point near k = (0.65, −0.41, 0.61) to the zone-boundary point k = (0, 0.5, 1). At their nearest, the two edges' k-points lie 0.30 Å⁻¹ apart. The least direct gap lies at a point near k = (0.14, 0.38, 1.05). Here k is in the reciprocal axes of the conventional cell.", "Without spin–orbit coupling, a wide gap in r²SCAN of an oxide of Bi is typically within about 10% of the measured edge of absorption."]}, "run_times": {"relaxation_and_ground_state": ["The learned potential PET-MAD, first guess at the structure, which DFT may not use (10 atoms): 15 s on 4 vCPUs (Intel Xeon).", "r²SCAN single point, 4 runs (10 atoms): from 8 s (50 k-points) to 24 s (6×6×6 k-mesh) on 4 vCPUs (AMD EPYC), summing to 61 s.", "r²SCAN relaxation, 2 runs (10 atoms, 8 steps): 19 s (50 k-points) and 28 s (4×4×4 k-mesh) on 4 vCPUs (AMD EPYC).", "r²SCAN single point with band energies, 3 runs (10 atoms, 4×4×4 k-mesh): from 12 s (bands at 15 k-points) to 38 s (bands at 81 k-points) on 4 vCPUs (AMD EPYC), summing to 65 s.", "r²SCAN+SOC single point with band energies, 2 runs (10 atoms, 50 k-points): 11 s (bands at 12 k-points) and 18 s (with a search for the band edges over many further k-points) on 16 vCPUs (AMD EPYC).", "Together these used 20 vCPU-minutes."]}}